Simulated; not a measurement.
{"formula": "BaAuSn3", "space_group": "I4mm", "property": "surface energy and work function", "of": {"face": "(1 0 1)", "terminations": ["half a plane of Ba, with Sn at 1.14 Å and Au at 1.63 Å beneath it as cut", "half a plane of Ba, with Sn at 1.16 Å and Sn at 1.85 Å beneath it as cut"]}, "method": {"name": "r²SCAN on a slab", "program": "dft", "known_error": "In our r²SCAN tests, work functions were 0.2 eV too low on average and up to 0.7 (37 faces of 16 crystals), and five elements' mean surface energies within 21% of measurement; compounds' are untested."}, "notes": ["The surface stress is rough: in our test on one face of a metal, it went from 0.8 to 1.9 N/m with the mesh and the thickness.", "The cut leaves half of one plane on each side, and a face that ends in a whole plane can have very different values.", "The cut breaks 19.3 Ba–Sn (3.74 to 3.79 Å), 8.1 Ba–Au (3.93 to 3.96 Å), 3.2 Au–Sn (2.80 Å) and 3.2 Sn–Sn (3.03 Å) bonds per nm², for the two new faces together.", "The slab's two sides differ, so its energy and stress are their means, and any pair of numbers is in the order of the terminations.", "The slab is bare and stoichiometric. A learned potential (PET-OMat) chose its cut and starting positions, from which r²SCAN relaxed it, with its middle held. A reconstruction may have been missed, and no other thickness was tried.", "The values leave out spin–orbit coupling."], "values": {"mean_surface_energy_J_per_m2": 0.6, "work_function_eV": [2.82, 2.9], "mean_tensile_surface_stress_averaged_over_directions_N_per_m": 0.8, "outer_atoms_move_out_from_slab_middle_A": [{"Ba": -0.37}, {"Ba": -0.42}]}, "structure": {"cell": {"a": 5.058, "c": 11.175}, "sites": [["Ba", "2a", 0, 0, 0], ["Au", "2a", 0, 0, 0.3547], ["Sn", "2a", 0, 0, 0.5992], ["Sn", "4b", 0, 0.5, 0.2479]], "relaxed_in": "r²SCAN", "starting_structure": "a measured one from the Crystallography Open Database", "slab": {"atoms": 30, "thickness_A": 13.8, "surface_cell": {"a": 6.63, "b": 9.76, "gamma": 106.5}}}, "ground_state": {"method": "r²SCAN", "program": "dft", "energy_above_hull_meV_per_atom": 0, "magnetic_order": "none"}, "notes_on_the_results": {"notes": ["Another cut of this face gives 0.63 J/m², as the mean of its two sides."]}, "run_times": {"this_property": ["The learned potential PET-OMat, first guess at the structure, which DFT may not use (5 atoms): 8 s on 4 vCPUs (AMD EPYC).", "The learned potential PET-OMat, screening and relaxations of candidate slabs, 3 runs (at most 112 atoms): from 27 s (1 face) to 1.7 min (12 faces) on 16 vCPUs (Intel Xeon), summing to 2.6 min.", "r²SCAN relaxation in a fixed cell, 5 runs (cell with vacuum): from 20 s (15 atoms, 64 k-points, 5 steps) to 1.9 min (25 atoms, 36 k-points, 6 steps) on 16 vCPUs (AMD EPYC), summing to 5.6 min.", "r²SCAN single point, 7 runs: from 14 s (15 atoms, 121 k-points, cell with vacuum) to 97 s (30 atoms, 54 k-points, cell with vacuum) on 16 vCPUs (AMD EPYC), summing to 6.8 min.", "r²SCAN single point, 3 runs (5 atoms): from 78 s (1,452 k-points) to 2.4 min (1,584 k-points) on 4 vCPUs (AMD EPYC), summing to 5.2 min.", "Together these used 4.4 vCPU-hours.", "These runs were for 5 cuts of its faces together."]}}